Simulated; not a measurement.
{"formula": "Mg2Pd2Si", "space_group": "C2/c", "property": "optical response and colour of a metal", "method": {"name": "r²SCAN", "program": "dft", "known_error": "In our tests on 21 metals, its reflectance near 633 nm missed the measured one by 4 percentage points in the median, but by 19 to 28 in copper, TiN and AuAl₂, and in an earlier test by 38 in VN."}, "notes": ["The spectrum is that of independent particles, without local fields or spin–orbit coupling. The free electrons' damping isn't calculated, but taken as 0.1 eV. The transitions between bands are smeared by 0.1 eV, and their lifetimes, which would smooth peaks and dips, are left out.", "A reflectance is a flat surface's at normal incidence, and the colour is that of its mirror reflection in daylight. They and ε are means over polarisations. The film is free-standing and has that mean ε, and the sunlight is AM1.5G. The sphere is far smaller than the wavelength, and a value for a range is a mean over photon energy.", "The lowest plasmon is taken as the first energy at which ε₁ rises through zero with an ε₂ under 2, or under 5 if that zero is sharp. The strongest peak of energy loss can lie far higher. Over 8 eV ε₁ often grazes zero, so the plasmon can be many eV wide, and another zero could have counted. Its energy hasn't been tested against measurement."], "structure": {"cell": {"a": 9.512, "b": 5.349, "c": 6.806, "beta": 104.72}, "sites": [["Mg", "8f", 0.1537, 0.1172, 0.1496], ["Pd", "8f", 0.1237, 0.3742, 0.4898], ["Si", "4e", 0, 0.6815, 0.25]], "relaxed_in": "r²SCAN", "starting_structure": "a calculated one from the Alexandria database"}, "values": {"unscreened_plasma_energy_of_free_electrons_eV": 4.61, "least_unscreened_plasma_energy_over_polarisations_eV": 3.43, "polarisation_of_plasmon_and_onset": "in the direction in which the crystal conducts best", "lowest_plasmon_eV": 15.34, "interband_onset_eV": null, "reflectance_percent": {"450 nm": 54, "550 nm": 60, "633 nm": 61, "650 nm": 61}, "permittivity_at_633_nm": {"ε1": -5.6, "ε2": 18}, "interband_ε2": {"0.5 eV": 60, "0.75 eV": 35, "1 eV": 35, "1.25 eV": 28, "1.5 eV": 24, "2 eV": 17, "3 eV": 10, "5 eV": 5.5}, "plasmonic_quality_−ε1/ε2_at_633_nm": 0.31, "colour_CIELAB": {"L*": 82, "a*": -1, "b*": 4, "C*": 4}, "sunlight_absorbed_by_an_opaque_piece_percent": 38, "daylight_through_a_10_nm_film_percent": 27, "width_of_hyperbolic_range_eV": 0.0, "absorption_of_a_small_sphere_in_water_um2_per_um3": {"400 to 700 nm": 18, "700 to 1350 nm": 4.8}, "mean_interband_ε2_from_800_to_2500_nm": 33}, "ground_state": {"method": "r²SCAN", "program": "dft", "energy_above_hull_meV_per_atom": 32, "magnetic_order": "none"}, "notes_on_the_results": {"notes": ["The free electrons' plasma energy is 4.61 eV (5.8 at 3° from c, 4.3 along b and 3.4 nearly perpendicular to the bc plane). The plasmon is given for light polarised in the direction in which the crystal conducts best. With the transitions between bands, the lowest plasmon lies at 15.34 eV, where that polarisation's ε₁ rises through zero and ε₂, with the free electrons' part, is 1.0.", "For light polarised in the direction in which the crystal conducts best, the ε₂ of the transitions between bands is already over 1 at 0.3 eV, the lowest energy that is looked at, so no onset is given. A clear window, in which it stays under 1 just above the plasmon, is looked for only where the plasmon lies under 5 eV.", "At 633 nm, by axis, ε is −18 + 14i at 4° from c, −1.4 + 18i along b and 2.4 + 22i nearly perpendicular to the bc plane. Depending on the polarisation, the reflectance runs from 53 to 77%, a contrast of 23 points by the unrounded values.", "The absorption of a small sphere of it in water has no strong, clear peak between 0.5 and 5 eV, but rises to 93 μm² per μm³ by 5 eV. The sphere's plasmon needs ε₁ near −3.5 and a small ε₂.", "From 0.77 eV to 2.33 eV, ε₁ is negative for one polarisation and positive for another, and that is the widest of several such stretches. But to count as hyperbolic it has to be larger in size than ε₂ in both, and no such range is 0.05 eV wide. Within that stretch it comes nearest at 1.32 eV, where ε is −36 + 39i along c and 9.7 + 20i perpendicular to the bc plane."]}, "run_times": {"this_property": ["r²SCAN single point with independent-particle optics (10 atoms, 384 k-points, 132 bands, k·p interpolation between the k-points): 59 s on 16 vCPUs (AMD EPYC)."]}}